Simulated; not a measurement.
{"formula": "TmCd", "space_group": "Pm-3m", "property": "phonon-limited electrical resistivity", "method": {"name": "Harmonic phonons and their coupling to the electrons by linear response in r²SCAN, without spin–orbit coupling, and then the Boltzmann equation, whose result our own script scales to the converged plasma energy", "program": "our DFT code", "known_error": "In our tests it gave 0.35 to 1.6 times the measured resistivities of 37 compounds, and typically 0.85 times, but no crystal in those tests has 4f moments."}, "notes": ["The mesh of phonons stands for a supercell 16 Å wide. The electrons' smearing of 0.4 eV, with which the phonons were calculated, can hide a weak charge-density wave. For the sums over the Fermi surface, the phonons and their coupling were interpolated onto a much denser mesh.", "The wire is a square one along an edge of the cubic cell, whose walls scatter every electron diffusely. Wires in other directions may differ: in our two tests on cubic metals, they gave up to 7% more in NiAl, and about twice as much in ReO₃.", "The 4f moments of Tm, which would scatter the carriers too, are left out.", "In our tests on 20 superconductors, λ in r²SCAN was typically 1.5 times the value inferred from experiment.", "The remaining notes are on the crystal's structure and ground state.", "Tm is calculated as trivalent, with its 4f electrons held in the core, so their moment and levels are left out. Its PAW file is pslibrary's, regenerated with an added f projector that was set by agreement with VASP."], "caution": "Some of these results are doubtful; see the notes after them.", "values": {"resistivity_300K_microohm_cm": 21, "resistivity_rise_300K_percent_per_K": 0.34, "resistivity_77K_microohm_cm": 4.3, "resistivity_of_8nm_wire_along_best_of_three_axes_300K_microohm_cm": 31, "current_weighted_mean_free_path_300K_nm": 6.1, "drude_lifetime_300K_fs": 10, "electronic_thermal_conductivity_by_wiedemann_franz_300K_W_per_m_K": 35, "plasma_energy_eV": 4.8, "root_mean_square_fermi_speed_1e6_m_per_s": 0.58, "states_of_both_spins_at_fermi_level_per_eV_per_atom": 0.66, "electron_phonon_coupling_lambda": 0.34, "transport_electron_phonon_coupling": 0.41, "phonon_energy_below_which_half_of_the_transport_coupling_lies_meV": 11, "phonon_energy_below_which_half_of_the_resistivity_at_77K_lies_meV": 9.4}, "structure": {"cell": {"a": 3.668}, "sites": [["Tm", "1a", 0, 0, 0], ["Cd", "1b", 0.5, 0.5, 0.5]], "relaxed_in": "r²SCAN", "starting_structure": "a measured one from the Crystallography Open Database"}, "ground_state": {"method": "r²SCAN", "program": "our DFT code", "energy_above_hull_meV_per_atom": 0, "magnetic_order_without_4f_moments": "none"}, "notes_on_the_results": {"notes": ["In μΩ cm, the resistivity is 1207 times the transport coupling, λ_tr, over the square of the plasma energy in eV, times 0.98 for how fully 300 K excites the phonons, and times 0.99 for the rest: the current favours the states that scatter least, and the bands change within kT of the Fermi level. The rise with temperature and the value at 77 K are by Ziman's formula, which at 77 K lay 10 to 80% above the full Boltzmann equation in our tests.", "The mean free path isn't scaled to the converged plasma energy, and its convergence with the mesh for the Fermi surface wasn't checked. With an eighth of the points on the mesh for the Fermi surface, the resistivity comes out 3% lower, and the wire's differs by 2%. The full mesh's density of states is within 3% of the converged one. The phonons' own mesh wasn't refined. At q = (0.5, 0, 0) and q = (0.5, 0.5, 0) in the reciprocal axes of the cell that is given, where a distortion would double the primitive cell, the phonons are merely interpolated, so an instability there could be missed."]}, "run_times": {"this_property": ["Our DFT code, r²SCAN single point (2 atoms, 256 k-points): 3 s on 4 vCPUs (AMD EPYC).", "Our DFT code, r²SCAN relaxation, 2 runs (2 atoms): 5 s (2,048 k-points, 3 steps) and 9 s (4,394 k-points, 2 steps) on 4 vCPUs (AMD EPYC).", "Our DFT code, r²SCAN DFPT electron–phonon coupling with its ground state, Boltzmann resistivity and Eliashberg equations (2 atoms, 1,458 k-points, 54-point q-mesh, 27,648-point fine k- and q-mesh): 2.8 min on 16 vCPUs (AMD EPYC).", "Together these used 46 vCPU-minutes."]}}